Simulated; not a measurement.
{"formula": "Y2NiRh4B4", "space_group": "Fmmm", "property": "relaxed structure and formation energy", "method": {"name": "r²SCAN", "program": "dft", "known_error": "On alloys and other crystals with few anions or none in our tests, it missed measured formation enthalpies by 0.05 eV per atom and volumes by 1.5% on average. Its competing phases and elements may have used any of our builds. Put on one zero, their energies agreed within 0.13 meV per atom in nine of ten, but about one magnetic run in fifty ended in another state."}, "notes": ["A learned potential took the relaxation's first steps, and DFT finished it. No distortion of lower symmetry was looked for, except any that an order of spins or orbitals brings, so the crystal may be unstable against one.", "The hull is built from a list of measured and predicted phases of these elements, in the same method. Most of those were relaxed by a learned potential and then loosely by DFT, which in a few left the potential's cell as it was.", "In our tests the cohesive energies of 22 transition metals missed by 0.4 eV per atom on average, and a compound carries its elements' errors in proportion.", "The states at the Fermi level are averaged over about 0.1 eV.", "A label such as Rh1 counts that element's sites, in the structure's order.", "Our list of phases has no other structure of this formula, so none was compared."], "structure": {"cell": {"a": 5.415, "b": 9.361, "c": 11.251}, "sites": [["Y", "8i", 0, 0, 0.3585], ["Ni", "4a", 0, 0, 0], ["Rh", "8e", 0.25, 0.25, 0], ["Rh", "8f", 0.25, 0.25, 0.25], ["B", "16m", 0, 0.1479, 0.132]], "relaxed_in": "r²SCAN", "before_relaxation": {"source": "a calculated one, made by putting other elements into a structure from the Materials Project or the Crystallography Open Database and relaxing it with the learned potential PET-OMat", "space_group": "Fmmm", "cell": {"a": 5.42, "b": 9.343, "c": 11.359}, "sites": [["Y", "8i", 0, 0, 0.3576], ["Ni", "4a", 0, 0, 0], ["Rh", "8e", 0.25, 0.25, 0], ["Rh", "8f", 0.25, 0.25, 0.25], ["B", "16m", 0, 0.147, 0.1321]]}}, "values": {"formation_energy_eV_per_atom": -0.72, "energy_above_hull_meV_per_atom": 25, "cohesive_energy_eV_per_atom": 6.12, "band_gap_eV": 0.0, "states_at_fermi_level_per_eV_per_atom": 0.37, "unenhanced_sommerfeld_coefficient_mJ_per_K2_per_mol_of_atoms": 0.86, "density_g_per_cm3": 8.05, "volume_Å3_per_atom": 12.96, "magnetic_order": "none", "dimensions_of_bonding": 3, "is_polar": false, "nearest_neighbours_Å": {"Ni–B": 2.03, "Rh–B": 2.12, "Y–B": 2.9}, "neighbours": {"Y": "8 B (2 at 2.90, 4 at 3.04 and 2 at 3.30 Å), 8 Rh (4 at 2.97 and 4 at 3.14 Å), 2 Ni at 3.14 Å and 3 Y (1 at 3.18 and 2 at 3.65 Å)", "Ni": "4 B at 2.03 Å, 4 Rh at 2.70 Å and 4 Y at 3.14 Å", "Rh1": "4 B at 2.23 Å, 2 Ni at 2.70 Å, 4 Rh (2 at 2.71 and 2 at 2.81 Å) and 4 Y at 3.14 Å", "Rh2": "4 B at 2.12 Å, 4 Rh (2 at 2.71 and 2 at 2.81 Å) and 4 Y at 2.97 Å [RhB₄ tetrahedron, angles 101 to 126°]", "B": "1 Ni at 2.03 Å, 4 Rh (2 at 2.12 and 2 at 2.23 Å) and 3 Y (1 at 2.90 and 2 at 3.04 Å)"}, "lowest_mixture_of_other_formulas": [{"formula": "Y2Rh5B4", "space_group": "Fmmm", "share_of_atoms": 0.565, "formation_energy_eV_per_atom": -0.789, "structure_is_by_analogy": true}, {"formula": "YNiRh2B", "space_group": "P4/mmm", "share_of_atoms": 0.267, "formation_energy_eV_per_atom": -0.741, "structure_is_from": "OQMD"}, {"formula": "YNiB4", "space_group": "I4/mmm", "share_of_atoms": 0.148, "formation_energy_eV_per_atom": -0.631, "structure_is_from": "the Materials Project"}, {"formula": "YNi12B6", "space_group": "Cmc2_1", "share_of_atoms": 0.02, "formation_energy_eV_per_atom": -0.4, "structure_is_from": "the Materials Project"}], "energy_above_that_mixture_meV_per_atom": 25}, "notes_on_the_results": {"notes": ["The formation energy is relative to hcp Y (ferromagnetic in r²SCAN, unlike the real metal; the moments lower that metal by about 40 meV per Y atom), ferromagnetic fcc Ni, fcc Rh and α-rhombohedral B.", "No lower state came from starting with parallel or opposed spins."]}, "run_times": {"relaxation_and_ground_state": ["The learned potential PET-OMat, first guess at the structure, which DFT may not use (11 atoms): 6 s on 4 vCPUs (AMD EPYC).", "r²SCAN single point, 6 runs (11 atoms): from 9 s (256 k-points, light settings) to 18 s (240 k-points, spin-polarised, light settings) on 4 vCPUs (AMD EPYC), summing to 79 s.", "r²SCAN single point, 5 runs: from 8 s (11 atoms, 9×9×9 k-mesh) to 23 s (22 atoms, 128 k-points, spin-polarised, light settings) on 16 vCPUs (AMD EPYC), summing to 70 s.", "r²SCAN relaxation (11 atoms, 256 k-points, 6 steps): 10 s on 16 vCPUs (AMD EPYC).", "r²SCAN single point with band energies (11 atoms, 360 k-points, bands at 251 k-points): 11 s on 16 vCPUs (AMD EPYC).", "Together these used 30 vCPU-minutes."]}}